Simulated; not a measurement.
{"formula": "BiNiO3", "space_group": "R3", "property": "band gap and magnetic moments under pressure", "method": {"name": "r²SCAN+U (U = 2.4 eV on Ni), from cells of slightly less and more volume with the shape and atoms relaxed, at 0 K", "program": "dft", "known_error": "In our tests of r²SCAN on nine mostly stiff crystals without moments, the gap's dE/d ln V was on average 1.0 eV from the measured one and its dE/dP 7 meV per GPa, though a soft crystal's error per GPa can be many times that, and those tests say nothing of a magnet's slopes."}, "notes": ["The slopes leave out spin–orbit coupling, which can change them.", "The remaining notes are on the crystal's structure and ground state.", "In our tests on oxides of divalent Mn or Ni, the gap in r²SCAN with a U was mostly too narrow, by up to 1.8 eV.", "r²SCAN+U can choose the wrong magnetic order, or give one to a crystal that really has none."], "caution": "Some of these results are doubtful; see the notes after them.", "structure": {"cell": {"a": 5.439, "c": 14.417}, "sites": [["Bi", "3a", 0, 0, 0], ["Bi", "3a", 0, 0, 0.4866], ["Ni", "3a", 0, 0, 0.205], ["Ni", "3a", 0, 0, 0.7015], ["O", "9b", 0.0343, 0.6861, 0.2758], ["O", "9b", 0.0787, 0.356, 0.7708]], "relaxed_in": "r²SCAN+U (U = 2.4 eV on Ni)", "starting_structure": "a calculated one from the Alexandria database"}, "values": {"gap_slope_with_pressure_meV_per_GPa": -36.5, "gap_slope_with_log_volume_eV": 4.85, "least_direct_gap_slope_with_log_volume_eV": 0.88, "log_moment_slope_with_log_volume": 0.11, "hydrostatic_bulk_modulus_GPa": 133}, "ground_state": {"method": "r²SCAN+U", "program": "dft", "energy_above_hull_meV_per_atom": 37, "band_gap_eV": 0.92, "band_gap_with_spin_orbit_eV": 0.9, "magnetic_order": "ferrimagnetic"}, "notes_on_the_results": {"notes": ["With 2% less and more volume (steps of 0.02 in ln V), and the shape and atoms relaxed, in the same magnetic order, the pressure changes by +2.73 and −2.58 GPa, which is a bulk modulus of 133 GPa. Each 1% of volume changes a by 0.23% and c by 0.55%.", "The r²SCAN+U gap changes by −101 meV when squeezed and by +93 meV when stretched, so dE/d ln V is 4.85 eV and dE/dP is −36.5 meV per GPa.", "The least direct gap changes by −20 meV when squeezed and by +15 meV when stretched, so its dE/d ln V is 0.88 eV and its dE/dP is −6.6 meV per GPa.", "The integral of the spin density's size, which is 0.38 μB per atom, changes by −0.22% when squeezed and by +0.21% when stretched, so d ln m/d ln V is 0.11.", "A slope of under 1 eV in the volume is within the method's error, so even its sign is unsure.", "The remaining notes are on the crystal's structure and ground state.", "Its opposed Ni moments are equal, as in an antiferromagnet, and it counts as ferrimagnetic only because no symmetry relates their sites."]}, "run_times": {"this_property": ["r²SCAN+U relaxation in a fixed cell, 5 runs (10 atoms, 7×7×7 k-mesh, spin-polarised): from 19 s (2 steps) to 57 s (6 steps) on 16 vCPUs (AMD EPYC), summing to 2.8 min.", "r²SCAN+U single point with band energies, 3 runs (10 atoms, 7×7×7 k-mesh, spin-polarised): from 13 s (bands at 56 k-points) to 24 s (bands at 55 k-points) on 16 vCPUs (AMD EPYC), summing to 59 s.", "Together these used 60 vCPU-minutes."]}}